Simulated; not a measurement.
{"formula": "ZnNiGe2O6", "space_group": "C2/c", "property": "band gap and magnetic moments under pressure", "method": {"name": "r²SCAN+U (U = 2.4 eV on Ni), from cells of slightly less and more volume with the shape and atoms relaxed, at 0 K", "program": "dft", "known_error": "In our tests of r²SCAN on nine mostly stiff crystals without moments, the gap's dE/d ln V was on average 1.0 eV from the measured one and its dE/dP 7 meV per GPa, though a soft crystal's error per GPa can be many times that, and those tests say nothing of a magnet's slopes."}, "notes": ["The remaining notes are on the crystal's structure and ground state.", "In our tests on oxides of divalent Mn or Ni, the gap in r²SCAN with a U was mostly too narrow, by up to 1.8 eV.", "r²SCAN+U can choose the wrong magnetic order, or give one to a crystal that really has none."], "caution": "Some of these results are doubtful; see the notes after them.", "structure": {"cell": {"a": 9.676, "b": 8.964, "c": 5.169, "beta": 102.2}, "sites": [["Zn", "4e", 0, 0.2343, 0.25], ["Ni", "4e", 0, 0.5912, 0.25], ["Ge", "8f", 0.1994, 0.0938, 0.7846], ["O", "8f", 0.1159, 0.4119, 0.1317], ["O", "8f", 0.1172, 0.2458, 0.6161], ["O", "8f", 0.1396, 0.0678, 0.0873]], "relaxed_in": "r²SCAN+U (U = 2.4 eV on Ni)", "starting_structure": "a calculated one from the Materials Project"}, "values": {"gap_slope_with_pressure_meV_per_GPa": null, "gap_slope_with_log_volume_eV": null, "least_direct_gap_slope_with_log_volume_eV": null, "log_moment_slope_with_log_volume": 0.01, "hydrostatic_bulk_modulus_GPa": 114}, "ground_state": {"method": "r²SCAN+U", "program": "dft", "energy_above_hull_meV_per_atom": 46, "band_gap_eV": 2.59, "magnetic_order": "antiferromagnetic"}, "notes_on_the_results": {"notes": ["With 2% less and more volume (steps of 0.02 in ln V), and the shape and atoms relaxed, in the same magnetic order, the pressure changes by +2.57 and −2.00 GPa, which is a bulk modulus of 114 GPa. Each 1% of volume changes a by 0.41%, b by 0.42% and c by 0.30%, and the angles too.", "The r²SCAN+U gap changes by 0 meV when squeezed and by +11 meV when stretched. Those make no single slope. The squeezed side alone gives a dE/d ln V of −0.02 eV and the stretched side 0.53, and neither counts as a result.", "The least direct gap changes by +10 meV when squeezed and by +8 meV when stretched. Those make no single slope. The squeezed side alone gives a dE/d ln V of −0.48 eV and the stretched side 0.41, and neither counts as a result.", "The integral of the spin density's size, which is 0.20 μB per atom, changes by −0.02% when squeezed and by +0.01% when stretched, so d ln m/d ln V is 0.01."]}, "run_times": {"this_property": ["r²SCAN+U relaxation in a fixed cell, 9 runs (40 atoms, 96 k-points, spin-polarised): from 44 s (2 steps) to 1.8 min (5 steps) on 16 vCPUs (AMD EPYC), summing to 12 min.", "r²SCAN+U single point with band energies, 3 runs (40 atoms, 96 k-points, bands at 57 k-points, spin-polarised): 50 to 81 s each on 16 vCPUs (AMD EPYC), summing to 3.0 min.", "Together these used 4.0 vCPU-hours."]}}